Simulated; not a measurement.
{"formula": "Ag(NH3)Br", "space_group": "P2_1/m", "property": "dielectric response", "method": {"name": "r²SCAN perturbation theory for the field, and r²SCAN+rVV10 finite displacements for the vibrations, at 0 K", "program": "dft", "known_error": "In our tests against measurements, in r²SCAN, electronic permittivities under 5, in transition metals' compounds, were typically 10% off (4 crystals), and static ones under 20 were 4% off (85, mostly measured at room temperature), but no tested crystal was molecular or hydrogen-bonded."}, "notes": ["Harmonic stretches of bonds to H lie several per cent above the real ones.", "Any group that turns in the real crystal, and would add to the static permittivity, is held here in one orientation.", "The indices and the reflectance, at normal incidence, hold well below the gap and above the vibrations, and the polarisability is by Clausius and Mossotti's relation. A single permittivity is a mean over directions, and the single index and the reflectance follow from the mean electronic permittivity. The principal indices are listed lowest first, and the birefringence is their spread.", "Tensors have x along a and y in the plane of a and b, and a Born tensor is that of the atom at its site's listed position, with a row for each direction of the field. An element's sites are numbered in the structure's order.", "The listed frequencies are harmonic, at Γ and transverse, with each degenerate set given once. Stability away from Γ wasn't calculated.", "The remaining notes are on the crystal's structure and ground state.", "r²SCAN+rVV10 puts Cu's and Ag's filled d levels too high, so such a compound's gap is typically 0.6 to 1.1 eV too narrow, and can close."], "structure": {"cell": {"a": 4.172, "b": 5.734, "c": 6.741, "beta": 96.37}, "sites": [["Ag", "2e", 0.1591, 0.25, 0.0269], ["N", "2e", 0.9575, 0.25, 0.3127], ["H", "2e", 0.1343, 0.25, 0.4298], ["H", "4f", 0.1835, 0.607, 0.674], ["Br", "2e", 0.5394, 0.25, 0.7561]], "relaxed_in": "r²SCAN+rVV10", "starting_structure": "a measured one from the Crystallography Open Database"}, "values": {"static_permittivity": 6.6, "electronic_permittivity": 3.6, "ionic_permittivity": 2.99, "refractive_index": 1.9, "principal_refractive_indices": [1.865, 1.889, 1.938], "birefringence": 0.073, "reflectance_below_the_gap": 0.096, "electronic_polarisability_Å3_per_formula_unit": 8.88, "static_permittivity_tensor": [[6.92, 0, 1.37], [0, 7.91, 0], [1.37, 0, 4.95]], "electronic_permittivity_tensor": [[3.76, 0, 0.02], [0, 3.57, 0], [0.02, 0, 3.48]], "born_charges_e": [{"site": "Ag", "mean": 1.06, "tensor": [[1.24, 0, 0.02], [0, 0.96, 0], [-0.13, 0, 0.98]]}, {"site": "N", "mean": -0.95, "tensor": [[-0.88, 0, -0.13], [0, -0.98, 0], [-0.06, 0, -0.97]]}, {"site": "H1", "mean": 0.37, "tensor": [[0.41, 0, 0.08], [0, 0.16, 0], [0.22, 0, 0.53]]}, {"site": "H2", "mean": 0.36, "tensor": [[0.31, -0.17, 0.08], [-0.14, 0.5, -0.21], [0.05, -0.14, 0.28]]}, {"site": "Br", "mean": -1.21, "tensor": [[-1.38, 0, -0.14], [0, -1.14, 0], [-0.13, 0, -1.09]]}], "infrared_active_frequencies_cm-1": [50, 64, 149, 165, 173, 258, 378, 609, 626, 1197, 1610, 1645, 3368, 3475, 3488], "permittivity_that_each_adds": [1.16, 1.02, 0.24, 0.16, 0.18, 0.0, 0.0, 0.12, 0.06, 0.03, 0.0, 0.0, 0.0, 0.01, 0.01], "other_optical_frequencies_cm-1": [38, 41, 45, 54, 72, 147, 170, 182, 202, 379, 602, 616, 1182, 1652, 1659, 3373, 3475, 3479], "highest_polar_longitudinal_frequency_cm-1": 3503}, "ground_state": {"method": "r²SCAN+rVV10", "program": "dft", "energy_above_hull_meV_per_atom": 64, "magnetic_order": "none"}, "notes_on_the_results": {"notes": ["Light that passes straight through the layers has indices of 1.889 and 1.938, which differ by 0.049.", "For a field straight across the layers the static permittivity is 4.95. Of the 2.99 that the ions add to the mean permittivity, 1.16 comes from the vibration at 50 cm⁻¹ (kinetic energy 48% Br and 47% Ag) and 1.02 from that at 64 cm⁻¹ (47% Ag and 46% Br). The polar vibrations' mean frequency, weighted by what each adds and taken over inverse squares, is 64 cm⁻¹.", "The lowest optical vibration's kinetic energy is 71% Ag and 24% Br, and the highest one's 92% H.", "The structure's symmetry forbids piezoelectricity."]}, "run_times": {"this_property": ["r²SCAN+rVV10 finite-difference Γ-point phonons with their ground state (12 atoms, 90 k-points): 55 s on 16 vCPUs (AMD EPYC).", "r²SCAN DFPT permittivity and Born charges with their ground state (12 atoms, 90 k-points, further k-points of its own for the field's response): 13 s on 16 vCPUs (AMD EPYC).", "Together these used 18 vCPU-minutes."]}}